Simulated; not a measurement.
{"formula": "Sc3Ru2Pd", "space_group": "P4/mmm", "property": "electron–phonon coupling and superconductivity", "method": {"name": "Harmonic phonons and their coupling to the electrons by linear response in r²SCAN, without spin–orbit coupling, and then the isotropic Eliashberg equations, with an assumed μ* of 0.13, the conventional value (arXiv:cond-mat/9604124), which we take at the phonons' root mean square energy", "program": "dft", "known_error": "In our tests on 39 superconductors it gave 0.3 to 5.5 times the measured transition temperature, and typically 1.3 times, on 20 its λ was typically 1.5 times the value inferred from experiment, and a few metals that hardly superconduct, or don't, got transitions of up to 12 K."}, "notes": ["The mesh of phonons stands for a supercell 13 Å wide. The electrons' smearing of 0.4 eV, with which the phonons were calculated, can hide a weak charge-density wave. For the sums over the Fermi surface, the phonons and their coupling were interpolated onto a much denser mesh.", "With an eighth of the points on the mesh for the Fermi surface, λ comes out within 1%. The full mesh's density of states is within 3% of the converged one. The phonons' own mesh wasn't refined. At q = (0, 0, 0.5), q = (0.5, 0, 0.5) and q = (0.5, 0.5, 0.5) in the reciprocal axes of the cell that is given, where a distortion would double the primitive cell, the phonons are merely interpolated, so an instability there could be missed.", "A transition temperature of zero means that none was found down to 0.1 K."], "caution": "Some of these results are doubtful; see the notes after them.", "structure": {"cell": {"a": 3.232, "c": 9.615}, "sites": [["Sc", "1a", 0, 0, 0], ["Sc", "2g", 0, 0, 0.3225], ["Ru", "2h", 0.5, 0.5, 0.1686], ["Pd", "1d", 0.5, 0.5, 0.5]], "relaxed_in": "r²SCAN", "starting_structure": "a calculated one from the Open Quantum Materials Database"}, "values": {"electron_phonon_coupling_lambda": 0.16, "lambda_by_the_element_that_moves": {"Sc": 0.08, "Ru": 0.05, "Pd": 0.03}, "three_lowest_branches_share_of_lambda_percent": 23, "most_strongly_coupled_share_of_the_zone_that_gives_half_of_lambda_percent": 29, "superconducting_temperature_K": 0.0, "superconducting_temperature_at_other_mu_star_K": {"0.10": 0, "0.16": 0}, "superconducting_temperature_anisotropic_K": 0.0, "sommerfeld_coefficient_with_phonon_enhancement_mJ_per_K2_per_mol_of_formula_units": 6.1, "states_of_both_spins_at_fermi_level_per_eV_per_atom": 0.37, "plasma_energy_eV": 4.8, "root_mean_square_fermi_speed_1e6_m_per_s": 0.63, "coupling_weighted_logarithmic_mean_phonon_energy_meV": 18, "coupling_weighted_root_mean_square_phonon_energy_meV": 22, "lambda_times_mean_square_phonon_energy_meV2": 78, "phonon_energy_below_which_half_of_lambda_lies_meV": 20, "highest_phonon_energy_meV": 40}, "ground_state": {"method": "r²SCAN", "program": "dft", "energy_above_hull_meV_per_atom": 0, "magnetic_order": "none"}, "notes_on_the_results": {"notes": ["The density of states is averaged over much less than 0.1 eV, and a mean over that range differs from it."]}, "run_times": {"this_property": ["r²SCAN single point, 2 runs (6 atoms): 7 s (100 k-points) and 16 s (864 k-points) on 4 vCPUs (Intel Xeon).", "r²SCAN relaxation (6 atoms, 384 k-points, 4 steps): 14 s on 4 vCPUs (Intel Xeon).", "r²SCAN DFPT electron–phonon coupling with its ground state, Boltzmann resistivity and Eliashberg equations (6 atoms, 432 k-points, 16-point q-mesh, 8,192-point fine k- and q-mesh): 15 min on 60 vCPUs (Intel Xeon).", "Together these used 15 vCPU-hours."]}}